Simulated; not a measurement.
{"formula": "Zr3Pt3Sb4", "space_group": "I-43d", "property": "spin–orbit splittings at the band edges", "method": {"name": "r²SCAN with spin–orbit coupling", "program": "dft", "known_error": "In our tests on 11 semiconductors with no atom heavier than tellurium, r²SCAN's split-off energies were typically 5% under the measured ones (in Carrier and Wei, arXiv:cond-mat/0403409), while its gaps are usually too narrow, and its spin splittings have had only one test against measurement (Sakano et al., arXiv:1205.3005)."}, "notes": ["The bands, and so the gap, were made self-consistent with spin–orbit coupling, with no atom moved.", "Coordinates of k are in the reciprocal axes of the conventional cell."], "caution": "The crystal's structure or ground state is in some doubt; see the notes after the results.", "structure": {"cell": {"a": 9.447}, "sites": [["Zr", "12a", 0.375, 0, 0.25], ["Pt", "12b", 0.875, 0, 0.25], ["Sb", "16c", 0.0903, 0.0903, 0.0903]], "relaxed_in": "r²SCAN", "starting_structure": "a calculated one from the Materials Project"}, "values": {"r²SCAN_gap_without_the_coupling_eV": 0.93, "r²SCAN_gap_with_the_coupling_eV": 0.87, "valence_top_at": "near k = (0.75, 0.25, 0.25)", "conduction_bottom_at": "near k = (0.03, 0.01, 0.01)", "valence_spin_splitting_meV": 80, "conduction_spin_splitting_meV": 3}, "ground_state": {"method": "r²SCAN", "program": "dft", "energy_above_hull_meV_per_atom": 64, "magnetic_order": "none"}, "notes_on_the_results": {"notes": ["Without the coupling, neither edge is a threefold level that lies clear of the other bands, so no split-off energy is given.", "Spins at the valence edge: the band's two branches lie 80 meV apart. The edge is a valley away from the k-points at which time reversal makes them meet, so it has no linear coefficient. Of such points the band comes nearest to the edge at N, 68 meV lower, near which its branches part by 2αk, with α of 0.66 eV Å along [1 1 0], 0.44 along [0 0 1], and next to nothing at right angles to both.", "Spins at the conduction edge: the band's two branches lie 3.0 meV apart. The edge lies 0.023 Å⁻¹ from Γ, where time reversal makes them meet, and under 1 meV lower than the band there. At Γ the level is fourfold, or nearly, so no one linear coefficient describes it. In the directions that were tried, a step of 0.004 Å⁻¹ parts the two levels nearest the gap as an α of up to 0.08 eV Å would, which doesn't count.", "The remaining notes are on the crystal's structure and ground state.", "Without spin–orbit coupling, a narrow gap in r²SCAN of a compound of Sb, Te, Hg or Tl can be too wide as well as too narrow."]}, "run_times": {"this_property": ["r²SCAN+SOC single point with band energies (20 atoms, 32 k-points, with a search for the band edges over many further k-points): 2.6 min on 16 vCPUs (Intel Xeon)."]}}